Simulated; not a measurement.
{"material": "amorphous Ti₅₅N₁₉Zr₁₄Y₁₂", "nominal_atomic_percent": {"N": 19.0, "Ti": 55.0, "Y": 12.0, "Zr": 14.0}, "how_its_cells_were_made": "The learned potential PET-MAD-S 1.6 cooled 6 melts of about 100 atoms (starting temperature 3300 to 3500 K) at 72 to 77 K/ps, with its pressure corrected to DFT's, to 45% of their starting temperature, and then to 300 K in a few ps. VASP, in r²SCAN at one k-point, without spin, then relaxed each glass's atoms and volume at 0 K. Springs keep nitrogen atoms from pairing while a cell is hot, so a real melt might lose that nitrogen as gas. So fast a quench leaves more disorder than a real glass has, and the composition may really crystallise or unmix.", "cell": "Number 6 of 6. One cell's values scatter about the glass's.", "atoms_in_the_cell": {"N": 20, "Ti": 56, "Y": 12, "Zr": 14}, "structure": {"method": "A learned potential's quench, relaxed in r²SCAN by VASP.", "cubic_cell_side_angstrom": 12.119, "positions_angstrom": {"N": [[9.22, 9.72, 0.16], [10.57, 4.32, 5.43], [5.47, 11.64, 7.94], [7.8, 4.04, 3.58], [4.06, 4.6, 5.46], [8.98, 10.47, 8.31], [1.15, 1.05, 2.45], [6.48, 6.23, 4.54], [1.05, 5.46, 5.9], [5.31, 3.31, 0.21], [5.49, 9.12, 9.59], [5.13, 11.93, 5.33], [1.24, 4.71, 0.52], [7.74, 2.0, 9.64], [8.47, 11.19, 2.66], [6.6, 8.13, 2.62], [5.26, 8.22, 6.29], [1.97, 12.03, 6.09], [9.12, 4.02, 7.78], [11.25, 7.19, 11.26]], "Ti": [[10.92, 0.73, 10.47], [5.22, 10.23, 6.42], [0.08, 11.4, 5.47], [4.98, 1.36, 11.88], [6.5, 3.37, 10.62], [6.87, 11.21, 4.22], [6.59, 7.44, 10.15], [7.4, 2.39, 4.62], [3.36, 11.13, 4.56], [8.28, 5.14, 11.7], [8.14, 1.04, 11.33], [8.78, 0.39, 8.74], [4.31, 3.32, 2.02], [8.8, 10.99, 6.33], [11.62, 8.85, 6.58], [9.61, 11.53, 0.97], [5.71, 4.43, 4.03], [5.11, 1.34, 4.04], [2.74, 5.6, 1.52], [6.03, 0.89, 9.31], [1.09, 8.82, 4.74], [10.59, 5.52, 10.37], [6.26, 7.7, 0.7], [8.19, 5.46, 8.94], [11.54, 8.11, 9.42], [4.49, 8.07, 8.11], [2.62, 5.77, 4.46], [9.18, 7.79, 11.48], [5.14, 5.33, 8.94], [9.59, 3.04, 9.61], [4.11, 2.81, 9.13], [0.38, 3.69, 5.23], [5.13, 9.67, 2.57], [8.02, 9.39, 1.9], [0.51, 3.61, 9.29], [6.97, 10.34, 8.54], [5.01, 6.83, 3.0], [2.57, 0.94, 10.27], [3.16, 0.88, 1.99], [6.73, 0.53, 6.59], [0.06, 3.43, 11.54], [11.42, 1.13, 3.23], [7.44, 2.93, 7.91], [3.68, 8.42, 4.94], [5.29, 5.34, 0.15], [4.23, 10.74, 9.25], [1.5, 7.04, 6.95], [9.85, 3.66, 3.64], [3.2, 3.09, 4.51], [10.9, 5.03, 7.53], [11.02, 10.67, 8.16], [5.23, 3.28, 6.57], [9.05, 0.8, 3.43], [5.07, 6.22, 6.04], [1.67, 1.16, 4.46], [9.57, 10.28, 10.32]], "Y": [[11.77, 9.17, 0.32], [11.35, 6.4, 4.62], [3.81, 8.19, 11.16], [8.25, 5.08, 5.79], [10.18, 9.83, 3.84], [10.03, 2.09, 6.37], [9.06, 8.15, 7.85], [11.41, 5.88, 1.19], [8.05, 6.17, 2.61], [1.43, 6.15, 10.7], [0.74, 1.1, 7.76], [6.71, 10.29, 11.44]], "Zr": [[6.66, 0.21, 1.77], [1.26, 10.47, 10.11], [7.16, 3.21, 1.61], [1.12, 3.26, 2.26], [2.56, 8.23, 2.2], [1.15, 10.93, 2.73], [0.57, 0.62, 0.39], [3.33, 11.02, 0.16], [3.83, 0.74, 6.91], [3.0, 3.52, 11.72], [10.02, 2.58, 0.78], [2.61, 4.38, 7.21], [2.12, 10.1, 7.22], [6.91, 8.32, 4.85]]}}, "density": {"method": "The volume that VASP's r²SCAN gave after the learned potential's quench.", "known_error": "Against 31 measured amorphous metals it was 3% high on average, and its root-mean-square error in a change was 9%.", "g_per_cm3": 4.95}, "resistivity": {"method": "Calculated by the Kubo–Greenwood formula, in r²SCAN without spin, by our plane-wave PAW DFT code, at 500 eV on a shifted 3×3×3 mesh. The formula's delta function is broadened to a half-width of 0.1 eV at 1/e of its height. The conductivity is averaged over the axes. The structure is VASP's relaxed one, with no thermal motion, so the temperature enters only by the Fermi function. Spin–orbit coupling, localisation beyond the cell, and a real sample's impurities, voids and surfaces are left out.", "known_error": "It narrowly missed our bar on 93 measured amorphous metals with under 40% of Mn, Fe and Co. It was about 10% low on average, and the root-mean-square error of the logarithm was 26% (32% among films), against 53% for one constant. By a split made afterwards, the 71 that are based on transition metals give 21% against 28%, with 83% of clearly different pairs in the right order, where our bar is 85%. All ten that measure over 300 µΩ cm came out at 0.4 to 0.7 of that. Only one of the 93 held nitrogen, and none was a boride or phosphide of an early transition metal.", "at_300_k_microohm_cm": 249.0, "at_other_broadenings_microohm_cm": {"0.05 eV": 242.0, "0.2 eV": 240.0, "0.4 eV": 218.0}, "notes_on_the_results": {"cautions": ["The ten checked alloys that were calculated at over 200 µΩ cm came out at 0.5 to 1.4 of their measured values, and mostly too low."]}}, "density_of_states": {"method": "Our sums over the same levels, in r²SCAN without spin, by our plane-wave PAW DFT code, each broadened by exp(−x²/s²) with s = 0.15 eV, and counting both spins.", "known_error": "It wasn't checked against measurements. A measured Sommerfeld coefficient is larger than the bare one, by the electrons' coupling to vibrations and spins.", "at_the_fermi_level_per_ev_and_atom": 0.86}, "run_times": ["r²SCAN ground state and Kubo–Greenwood sums in our DFT code (102 atoms): 292 s on 16 vCPUs (AMD EPYC)."]}